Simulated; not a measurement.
{"formula": "TiCoSb", "space_group": "F-43m", "property": "point defect", "of": {"defect": "Se on Sb's site"}, "method": {"name": "DD-RSH-CAM supercell at one k-point, with the atoms held where r²SCAN left them after a search in PBEsol, and corrected for its size", "program": "VASP 6.6.1, with our DFT code for the band gap and the permittivities, and pydefect 0.10.1 for the correction", "known_error": "Seventeen donors' levels were 0.19 eV from measured ones on average, but the six deeper than 0.1 eV were 0.4 off and the worst 1.7."}, "notes": ["Charges from +1 to −1 were calculated, in a supercell of 48 atoms whose images lie 10.1 Å apart. There, at one mean-value k-point, away from Γ, VASP relaxed eight defect structures with PBEsol, and then, with r²SCAN, the best at each charge that the defect held. A relaxation stops, often at its first step in the second functional, once it is predicted to gain under 4 meV more in the first or 8 meV in the second, and that gain is counted. One that runs out of steps may have up to 50 meV left. The size correction (after Kumagai and Oba) uses a static permittivity of 29.", "Only the nearest neighbours are listed, so longer bonds may be left out.", "The remaining notes are on the crystal's structure and ground state.", "The gap in r²SCAN is typically 20 to 30% too narrow, by our tests."], "caution": "Some of these results are doubtful; see the notes after them.", "structure": {"cell": {"a": 5.853}, "sites": [["Ti", "4a", 0, 0, 0], ["Co", "4c", 0.25, 0.25, 0.25], ["Sb", "4b", 0.5, 0.5, 0.5]], "relaxed_in": "r²SCAN", "starting_structure": "a calculated one from the Materials Project"}, "values": {"host_band_gap_eV": 0.99, "stable_charges": null, "transition_levels": [{"charges": "+1/0", "above_valence_band_eV": null, "below_conduction_band_eV": null}]}, "ground_state": {"method": "r²SCAN", "program": "our DFT code", "energy_above_hull_meV_per_atom": 0, "magnetic_order": "none"}, "notes_on_the_results": {"notes": ["VASP then ran DD-RSH-CAM on two of the defect's structures and on the perfect cell, with the atoms held. Those are the states that were stable in r²SCAN or might become so, and the hybrid hasn't tested any other charge. The valence-band top is the perfect cell's highest level, moved by r²SCAN's step from its k-point to the true top, and the gap of 1.0 eV is DD-RSH-CAM's by our DFT code. These values leave out spin–orbit coupling, which narrows the ground state's gap by 0.02 eV. DD-RSH-CAM's share of exact exchange falls from 100% at short range to 5% at long range, which is the inverse of the crystal's electronic permittivity, and is half way between at 0.3 Å. Where a band edge is made of d levels whose shell isn't full, DD-RSH-CAM's gap can be far too wide: by 1 to 3 eV in the monoxides from MnO to NiO (Liu et al., 2020, J. Phys.: Condens. Matter 32, 015502). In our tests it is 0.7 eV too wide in TiO₂, whose shell is empty, and in LiCoO₂, whose cobalt has no moment, it is 6.5 eV where HSE06 gives 4.2.", "In a hybrid, at least one of this crystal's defects came out stable throughout the gap with its spin spread over many atoms. So the host's own atoms probably take moments in any cell that has spin, which then lies far too low beside those that were run without it. No charge or level here is settled.", "As the Fermi level rises through the gap, the defect's charge seems to go from +1 to 0. (+1/0) came out shallow: no deeper state of its electron was found, and a hydrogen-like model with a calculated band mass of 2 free-electron masses binds it by roughly 0.032 eV. No negative state was found to be stable in the gap.", "Counting from the valence-band top, the study from r²SCAN's energies, in HSE06's gap of 1.4 eV, has (+1/0) shallow, about 0.032 eV from the conduction-band bottom by a hydrogen-like model.", "At a charge of +1, it has 4 Co at 2.44 Å and 6 Ti at 2.90 Å, where Sb had 4 Co at 2.53 Å and 6 Ti at 2.93 Å.", "In DD-RSH-CAM some of the charge is in a band at a charge of 0, so that state is left out.", "This method can miss carriers that trap themselves on low-spin Co in its oxides, so it may miss one on Co here, and a shallow level may in truth be deep. At a charge of −1 the extra electrons spread widely from each of the search's usual starting structures that settled in PBEsol, whose conduction band lies too low. So four distorted starting structures were relaxed again at a k-point where that band lies 0.17 eV higher. None gave a settled structure with those electrons localised in the gap. A DX centre isn't ruled out.", "These further numbers aren't settled. A state at a charge of 0 isn't counted, since some of the charge is in a band. If it is counted, then by DD-RSH-CAM's own states, at +1 and 0, (+1/0) lies 16.03 eV inside the valence band, and the charge is 0 throughout the gap. A level so far inside a band says little of the defect, since one of its two states is then far from the lowest at its charge. The energy of so spread a hole depends on the cell. At its one k-point, the perfect crystal's highest filled level lies 0.21 eV below the valence-band top, and the hole gains up to 0.11 eV by exchange with itself."]}, "run_times": {"this_property": ["Our DFT code, r²SCAN DFPT permittivity and Born charges with their ground state (3 atoms, 7×7×7 k-mesh, further k-points of its own for the field's response): 6 s on 4 vCPUs (Intel Xeon 6975P-C).", "Our DFT code, RPA@r²SCAN dielectric matrix at one q-point with its ground state (3 atoms, 2×2×2 k-mesh, 450 empty bands, 150 eV screening cutoff): 4 s on 4 vCPUs (AMD EPYC).", "Our DFT code, DD-RSH-CAM single point (3 atoms, 7×7×7 k-mesh): 20 s on 16 vCPUs (AMD EPYC).", "Our DFT code, DD-RSH-CAM's screened stand-in single point with band energies (3 atoms, 7×7×7 k-mesh, bands at 5 k-points): 39 s on 16 vCPUs (AMD EPYC).", "Our DFT code, r²SCAN single point (3 atoms, 6×6×6 k-mesh): 4 s on 4 vCPUs (Intel Xeon 6975P-C).", "Our DFT code, HSE06 single point with band energies (3 atoms, 7×7×7 k-mesh, bands at 5 k-points): 44 s on 16 vCPUs (AMD EPYC).", "Our DFT code, r²SCAN single point with band energies (3 atoms, 7×7×7 k-mesh, bands at 4 k-points): 5 s on 4 vCPUs (AMD EPYC).", "Our DFT code, r²SCAN DFPT Γ-point phonons, permittivity and Born charges with their ground state (3 atoms, 7×7×7 k-mesh, further k-points of its own for the field's response): 8 s on 4 vCPUs (AMD EPYC).", "pydefect, finite-size charge corrections, 8 runs: 3 to 4 s each on 4 vCPUs (AMD EPYC), summing to 25 s.", "Its runs, timed or not, include those on the perfect crystal, and the semilocal search for the defect's structures."]}}